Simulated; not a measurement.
{"formula": "Sr2CoGaO5", "space_group": "Cmc2_1", "property": "Bader charges", "method": {"name": "r²SCAN+U (U = 2.3 eV on Co), with Bader's analysis of the density", "program": "our DFT code", "known_error": "In our tests on over 100 crystals, our DFT code's and VASP's mean charges of an element differed by 0.01 e in the median, and by about 0.3 e at most, in perchlorates, where our DFT code's match a calculation with all the electrons."}, "notes": ["Sites are numbered by element in the order of the structure's list, and are given only where an element's atoms differ by 0.05 e or more.", "A Bader charge is not an oxidation state: in a salt it's usually smaller, and in an alloy it also counts how the atoms share the space.", "Our own script averages the atoms' charges, and gives any maximum of the density on a bond between two like atoms of a non-metal or metalloid to those atoms.", "The remaining notes are on the crystal's structure and ground state.", "In our tests on oxides, the gap in r²SCAN with a U missed measured ones by 0.5 eV on average, and was about as often too wide as too narrow.", "r²SCAN+U can choose the wrong magnetic order, or give one to a crystal that really has none."], "structure": {"cell": {"a": 3.242, "b": 14.192, "c": 10.171}, "sites": [["Sr", "4a", 0, 0.1127, 0], ["Sr", "4a", 0, 0.1339, 0.3873], ["Co", "4a", 0, 0.2238, 0.6678], ["Ga", "4a", 0, 0.4414, 0.2322], ["O", "4a", 0, 0.0504, 0.6422], ["O", "4a", 0, 0.2875, 0.0441], ["O", "4a", 0, 0.3153, 0.298], ["O", "4a", 0, 0.349, 0.6859], ["O", "4a", 0, 0.5001, 0.3916]], "relaxed_in": "r²SCAN+U (U = 2.3 eV on Co)", "starting_structure": "a calculated one from the Alexandria database"}, "values": {"mean_charges_e": {"Sr": 1.6, "Co": 1.58, "Ga": 1.87, "O": -1.33}, "charges_of_unlike_sites_e": {"O1": -1.34, "O2": -1.31, "O3": -1.35, "O4": -1.25, "O5": -1.4}, "mean_basin_volumes_Å3": {"Sr": 15.5, "Co": 8.7, "Ga": 8.5, "O": 13.7}}, "ground_state": {"method": "r²SCAN+U", "program": "our DFT code", "energy_above_hull_meV_per_atom": 70, "magnetic_order": "antiferromagnetic"}, "run_times": {"this_property": ["Our DFT code, r²SCAN+U single point with Bader charges (36 atoms, 84 k-points, spin-polarised): 2.2 min on 16 vCPUs (AMD EPYC)."]}}